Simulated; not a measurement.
{"formula": "YbLuRh4", "space_group": "F-43m", "property": "plasma frequency and Fermi velocity", "method": {"name": "r²SCAN", "program": "The DFT code and BoltzTraP2 26.3.1", "known_error": "In our tests on 28 metals, its plasma frequencies missed the measured ones by 13% in the median and were mostly too high, most of all in the magnets Fe and FeSn, at 1.7 and 2.6 times the measured."}, "notes": ["These are the figures of the magnetic order that is given, and can change much with that order.", "The remaining notes are on the crystal's structure and ground state.", "r²SCAN binds trivalent Yb too weakly, by about 0.6 eV for each Yb atom beyond its usual error, and divalent YbCl₂ by 0.4, in our tests against measurement. It also puts Yb's filled 4f levels too high, which narrows the gap of a compound of divalent Yb or closes it.", "r²SCAN can give a metal moments that are too large, or that the real one lacks, and can choose the wrong order."], "caution": "Some of these results are doubtful; see the notes after them.", "values": {"plasma_frequency_eV": null, "rms_fermi_velocity_1e5_m_per_s": null, "resistivity_times_mean_free_path_1e-16_ohm_m2": null}, "structure": {"cell": {"a": 7.435}, "sites": [["Yb", "4a", 0, 0, 0], ["Lu", "4c", 0.25, 0.25, 0.25], ["Rh", "16e", 0.6249, 0.6249, 0.6249]], "relaxed_in": "r²SCAN", "starting_structure": "a guess, made by putting other elements into another crystal's structure, and relaxing or resizing it with learned potentials"}, "ground_state": {"method": "r²SCAN", "program": "dft", "energy_above_hull_meV_per_atom": 2, "magnetic_order": "antiferromagnetic", "kind_of_order_is_decided_in_this_method": false}, "notes_on_the_results": {"notes": ["The sums over the Fermi surface are at 300 K, without spin–orbit coupling, averaged over magnetic domains. The plasma frequency is Drude's, unscreened. All electrons are taken to have one mean free path λ, which isn't calculated. Correlations that make electrons heavier are left out. The figures below failed a check, so they are only a guide, and aren't given as values.", "The plasma frequency is 5.21 eV in all directions. The root-mean-square velocity is 3.48 × 10⁵ m/s. On their own k-mesh, these sums have 1.47 states per eV and atom at the Fermi level.", "The resistivity times λ is 7.52 × 10⁻¹⁶ Ω m² in all directions.", "These figures aren't settled: between the two densest k-meshes that were used, the lowest, the middle and the highest plasma frequency differ by 0.01, 2.00 and 2.00 eV, and their root mean square by 28%.", "These figures fail our check of the slopes at some points, where the interpolated ones are about 51% too steep.", "The remaining notes are on the crystal's structure and ground state.", "The magnetic order is undecided, since the lowest states are too close to rank with confidence.", "Spin–orbit coupling takes the ground state's density of states at the Fermi level from 1.40 to 2.02 per eV per atom. So large a change may come from a sharp peak, and is then unreliable.", "Spin–orbit coupling takes the ground state's largest spin moment from 0.36 to 0.24 μB."]}, "run_times": {"this_property": ["r²SCAN single point with band energies, 61 runs (12 atoms, 512 k-points, spin-polarised): from 3.5 min (bands at 363 k-points) to 23 min (bands at 371 k-points) on 16 vCPUs, summing to 7.2 h.", "BoltzTraP2, band interpolation and Boltzmann transport, 5 runs (12 atoms, 30 bands): from 5 s (50 irreducible k-points) to 26 s (1,638 irreducible k-points) on 4 vCPUs (AMD EPYC), summing to 62 s.", "BoltzTraP2, band interpolation and Boltzmann transport, 2 runs (12 atoms, 30 bands): 1.9 min (4,446 irreducible k-points) and 11 min (11,988 irreducible k-points) on 32 vCPUs (AMD EPYC).", "Together these used 122 vCPU-hours."]}}